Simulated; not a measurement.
{"formula": "YOF", "space_group": "R-3m", "property": "doping limits", "method": {"name": "r²SCAN supercells of the charged native defects, at one k-point, relaxed in VASP, given their energies by single points in our DFT code, corrected for their size, and set against HSE06's band edges, with VASP's changes of energy, for some that come near setting a limit, in a larger supercell of 132 atoms", "program": "VASP 6.6.1 for the supercells' structures, with our DFT code for their energies, our DFT code for the band edges and the permittivity, and pydefect 0.10.1 for the correction", "known_error": "Where two crystals' limits differed by 0.75 eV or more, the one with the lower value had reached the higher measured carrier density in 26 of 26 p-type pairs, mostly against three oxides, and 36 of 47 n-type ones, and in wide gaps the limits can be too hopeful by 0.7 eV or more. Those tests had VASP's energies for the supercells, and not our DFT code's. The cells weren't relaxed again in our DFT code, which would usually change the energies only slightly."}, "notes": ["The limits are from vacancies of Y, O and F; interstitial Y, O and F; the antisites F on O, F on Y, O on Y, Y on F, Y on O and O on F. Net charges are in brackets, with any spin. With its electrons paired, each is taken at its usual charges, or, if it has none, at growing charges of both signs, up to one that is too great for it, and beyond 4 only as far as its ions' full charges lead. Unpaired electrons are tried where one of those states has a level for them. A listed state needn't be the defect's stable one anywhere in the gap, and at a high charge may include carriers that the host traps beside it. The supercell has 66 atoms, and its images lie 10.0 Å apart. There, at one mean-value k-point, away from Γ, VASP relaxed 84 defect structures with PBEsol, and then, with r²SCAN, each defect's best at each charge that it held. A relaxation stops, often at its first step in the second functional, once it is predicted to gain under 4 meV more in the first or 8 meV in the second, and that gain is counted. One that runs out of steps may have up to 50 meV left. The size correction (after Kumagai and Oba) uses a static permittivity of 11.7 to 12.5 by axis.", "A limit is the Fermi level at which the first of these native defects costs nothing, and says nothing of whether a dopant dissolves or is shallow. The growth may be as rich in F as the element is at 0 K, and isn't limited by the hot gas.", "The remaining notes are on the crystal's structure and ground state.", "The gap in r²SCAN is typically 20 to 30% too narrow, by our tests."], "caution": "Some of these results are doubtful; see the notes after them.", "values": {"host_band_gap_eV": 6.64, "p_type_limit_above_valence_band_eV": 1.95, "n_type_limit_below_conduction_band_eV": 0.8, "growth_for_these_limits": "the best for each doping"}, "structure": {"cell": {"a": 3.797, "c": 18.905}, "sites": [["Y", "6c", 0, 0, 0.2415], ["O", "6c", 0, 0, 0.1213], ["F", "6c", 0, 0, 0.3696]], "relaxed_in": "r²SCAN", "starting_structure": "a measured one from the Crystallography Open Database"}, "ground_state": {"method": "r²SCAN", "program": "our DFT code", "energy_above_hull_meV_per_atom": 0, "magnetic_order": "none"}, "notes_on_the_results": {"notes": ["Aligned by the mean electrostatic potential, HSE06's valence-band top lies 0.75 eV below r²SCAN's, and its conduction-band bottom 0.39 eV above r²SCAN's, whose gap is 5.50 eV with the supercell's settings. The chemical potentials are bounded by the crystal's competing phases, calculated in our DFT code with r²SCAN at 0 K, and by O₂ at 1000 K and 1 bar, with free energies from CODATA and the NIST-JANAF tables. Any lower form of its own formula is ignored.", "The formation energies and limits are from single points in our DFT code with r²SCAN, at the same k-point, on the structures that VASP relaxed in that functional. The elements' energies are our DFT code's too, as the chemical potentials are. The structures, the spins, the orbitals that decide which states count and the changes in the larger supercell are VASP's. So are r²SCAN's own gap and band edges above.", "With r²SCAN, VASP also relaxed the defects that come within 0.2 eV of setting a limit in a larger supercell, of 132 atoms whose images lie 12.8 Å apart, and corrected them likewise. That changed their energies by −0.03 eV for F on O (+), −0.03 eV for the F vacancy (+) and +0.01 eV for O on F (−). The results include those changes, while the structures and the other defects' energies are the first cell's. The first cell alone gave a p-type limit of 1.92 eV and an n-type limit of 0.81 eV. In our tests, doubling the cell once more moved such defects' pinning levels by 0.03 eV on average, either way, and by 0.16 at most.", "p-type limit: 1.95 eV, counted from the valence-band top into the gap. With the Fermi level there, F on O (+) costs nothing. This is in the growth that favours p-type doping most, with chemical potentials, counted from the elements at 0 K, of −8.03 eV for Y, −1.10 eV for O and −3.50 eV for F, in equilibrium with O₂ gas at 1000 K and 1 bar and solid Y₂O₃ from the Materials Project.", "In that growth, with the Fermi level at the valence-band top, the formation energies, in the order in which the donors would pin it, are −1.95 eV for F on O (+), −1.89 eV for the F vacancy (+), −2.92 eV for the O vacancy (2+), −2.21 eV for Y on F (4+), −1.76 eV for Y on O (5+), 0.05 eV for interstitial F (2+, spin 1/2), 1.73 eV for Y on O (4+, spin 1/2), 0.65 eV for interstitial F (+), 2.17 eV for Y on F (3+, spin 1/2), 1.34 eV for the O vacancy (+, spin 1/2), 5.07 eV for Y on O (3+), 3.41 eV for interstitial Y (2+, spin 1/2), 4.84 eV for O on Y (2+, spin 1/2), 6.35 eV for Y on F (2+), 9.24 eV for Y on O (2+, spin 1/2), 6.05 eV for O on Y (+), 10.94 eV for Y on F (+, spin 3/2) and 13.76 eV for Y on O (+, spin 1). The energy of interstitial Y (3+) isn't given, since its structure may not be the lowest. F on O (+) has 4 Y at 2.38 to 2.44 Å, 3 F at 2.60 Å and 3 O at 2.73 Å, where O had 4 Y at 2.26 Å, 3 F at 2.72 Å and 3 O at 2.78 Å.", "n-type limit: 0.80 eV, counted from the conduction-band bottom into the gap. With the Fermi level there, O on F (−) costs nothing. This is in the growth that favours n-type doping most, with chemical potentials, counted from the elements at 0 K, of 0.00 eV for Y, −6.60 eV for O and −6.02 eV for F, in equilibrium with elemental Y and solid Y₃O₂F₅ (structure by analogy). The limit depends on how stable solid Y₃O₂F₅ really is, for which only a predicted structure was used.", "In that growth, with the Fermi level at the conduction-band bottom, the formation energies, in the order in which the acceptors would pin it, are −0.80 eV for O on F (−), −0.61 eV for the F vacancy (2−, spin 1/2), −0.22 eV for the F vacancy (−), −0.20 eV for interstitial F (−), 0.13 eV for the Y vacancy (3−), 0.20 eV for interstitial O (2−), 0.50 eV for F on Y (4−), 3.36 eV for O on Y (5−), 4.63 eV for Y on F (5−, spin 1/2), 4.25 eV for Y on F (4−), 4.31 eV for Y on O (4−, spin 3/2), 4.68 eV for O on Y (4−, spin 1/2), 4.07 eV for Y on F (3−, spin 1/2), 4.16 eV for Y on O (3−, spin 1), 4.83 eV for F on Y (3−, spin 1/2), 4.32 eV for Y on F (2−), 4.49 eV for Y on O (2−, spin 1/2), 4.63 eV for the Y vacancy (2−, spin 1/2), 7.47 eV for O on Y (3−), 4.19 eV for interstitial O (−, spin 1/2), 4.69 eV for Y on F (−, spin 1/2), 4.97 eV for Y on O (−), 10.15 eV for F on Y (2−), 11.64 eV for O on Y (2−, spin 1/2), 15.05 eV for F on Y (−, spin 1/2) and 15.55 eV for O on Y (−). Where a defect costs more at a greater charge, by these energies it never takes that charge with the Fermi level in the gap. For a lower form of O on Y (5−) there is only a rough estimate from PBEsol, by which it would pin the Fermi level later. O on F (−) has 4 Y at 2.29 Å, 3 F at 2.68 Å and 3 O at 2.77 Å, where F had 4 Y at 2.43 Å, 3 F at 2.58 Å and 3 O at 2.72 Å.", "HSE06 often falls short in a gap this wide. DD-RSH-CAM, a hybrid whose exact exchange follows the crystal's screening in r²SCAN, puts the band edges 8.5 eV apart, by our DFT code and without spin–orbit coupling. In oxides that is often 0.5 eV or more too wide. With its edges in place of HSE06's, the same defects would give a p-type limit of 3.20 eV and an n-type limit of 1.45 eV. In our tests on four oxides and nitrides, published n-type limits lay within about 0.2 eV of DD-RSH-CAM's, and three p-type ones between the two hybrids'.", "F on Y (2+), F on Y (+) and O on Y (3+) are left out, since each doesn't hold that charge here, and takes electrons from the valence band or from distant atoms. Whether a defect holds a charge was tested only in PBEsol or r²SCAN, so a state that is left out might be held with the Fermi level between r²SCAN's band edge and HSE06's."]}, "run_times": {"this_property": ["Our DFT code, r²SCAN single point, 47 runs: from 3 s (6 atoms, 108 k-points) to 2.1 min (66 atoms, 1 k-point, spin-polarised, charged cell) on 4 vCPUs, summing to 35 min.", "Our DFT code, HSE06 single point with band energies (6 atoms, 64 k-points, bands at 4 k-points): 24 s on 16 vCPUs (Intel Xeon).", "Our DFT code, r²SCAN single point with band energies (6 atoms, 256 k-points, bands at 4 k-points): 3 s on 4 vCPUs (AMD EPYC).", "Our DFT code, r²SCAN DFPT Γ-point phonons, permittivity and Born charges with their ground state (6 atoms, 108 k-points, 108-point k-mesh for the density and further k-points of its own for the field's response): 9 s on 4 vCPUs (AMD EPYC).", "pydefect, finite-size charge corrections, 142 runs: 1 to 3 s each on 4 vCPUs, summing to 5.0 min.", "Our DFT code, r²SCAN DFPT permittivity and Born charges with their ground state (6 atoms, 108 k-points, 108-point k-mesh for the density and further k-points of its own for the field's response): 13 s on 4 vCPUs (Intel Xeon Platinum 8375C).", "Our DFT code, RPA@r²SCAN dielectric matrix at one q-point with its ground state (6 atoms, 4 k-points, 706 empty bands, 150 eV screening cutoff): 6 s on 4 vCPUs (Intel Xeon).", "Our DFT code, DD-RSH-CAM single point (6 atoms, 64 k-points): 18 s on 16 vCPUs (AMD EPYC).", "Our DFT code, DD-RSH-CAM's screened stand-in single point with band energies (6 atoms, 64 k-points, bands at 4 k-points): 10 s on 16 vCPUs (AMD EPYC).", "Its runs, timed or not, include those on the perfect crystal, and any on an element, but not those behind its hull of competing phases."]}}